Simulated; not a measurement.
{"formula": "Sc6P2Te3Se", "space_group": "C2/m", "property": "band gap", "method": {"name": "HSE06, without phonons or spin–orbit coupling, but for the values that name the coupling", "program": "dft", "known_error": "In our tests HSE06 closed several narrow gaps, of up to 0.3 eV, and an optical one of 0.75 eV. A zero can also be false where the real crystal has a lower symmetry."}, "notes": ["The calculation keeps the crystal's symmetry, so it could miss a gap that needs orbitals or charges to order, or atoms to pair."], "structure": {"cell": {"a": 17.48, "b": 3.93, "c": 8.049, "beta": 105.03}, "sites": [["Sc", "4i", 0.1659, 0, 0.6215], ["Sc", "4i", 0.1779, 0, 0.0597], ["Sc", "4i", 0.484, 0, 0.2579], ["P", "4i", 0.3321, 0, 0.1641], ["Te", "2a", 0, 0, 0], ["Te", "4i", 0.3372, 0, 0.6645], ["Se", "2c", 0, 0, 0.5]], "relaxed_in": "r²SCAN", "starting_structure": "a calculated one from the Alexandria database"}, "values": {"band_gap_eV": 0.0, "band_gap_with_spin_orbit_eV": 0.0}, "ground_state": {"method": "r²SCAN", "program": "dft", "energy_above_hull_meV_per_atom": 27, "band_gap_eV": 0.0, "band_gap_with_spin_orbit_eV": 0.0, "magnetic_order": "none"}, "notes_on_the_results": {"notes": ["When HSE06 is made self-consistent with spin–orbit coupling, there is still no gap."]}, "run_times": {"this_property": ["HSE06 single point with band energies (12 atoms, 80 k-points, bands at 9 k-points): 49 s on 16 vCPUs (AMD EPYC).", "r²SCAN+SOC single point with band energies (12 atoms, 108 k-points, with a search for the band edges over many further k-points): 43 s on 16 vCPUs (AMD EPYC).", "HSE06+SOC single point with band energies (12 atoms, 80 k-points, bands at 3 k-points): 4.3 min on 32 vCPUs (AMD EPYC).", "Together these used 2.7 vCPU-hours."]}}